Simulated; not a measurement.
{"formula": "Nd2Mo4O15", "space_group": "P-1", "property": "elastic stiffness", "method": {"name": "r²SCAN, from the stresses under strains of about 1% with the atoms relaxed, at 0 K", "program": "our DFT code", "known_error": "In our tests of r²SCAN on semiconductors and insulators without moments, the bulk modulus was typically 6% from the measured one (167 crystals), and the shear modulus 4%, mostly too high (57)."}, "notes": ["The constants are the independent ones, in Voigt's notation, with x along a and y in the plane of a and b.", "The first three moduli are a polycrystal's, as Hill's means of Reuss's and Voigt's bounds, and they give the sound speeds and the Debye temperature. The hydrostatic bulk modulus is a single crystal's, in the limit of zero pressure. The minimum conductivity is Cahill's estimate of what vibrations alone would carry in the same solid fully disordered, at high temperature, and isn't the crystal's.", "An elastically stable crystal can still have unstable vibrations.", "With 4f held in the core, any softening from those electrons' order or their response to a strain is left out. In our tests on 19 such crystals of trivalent lanthanides, eight of them elements, the bulk modulus was typically 4% from the measured one.", "The remaining notes are on the crystal's structure and ground state.", "A real form can lie above another if it is made at high pressure or temperature. DFT can also misrank two forms, as r²SCAN puts rutile above anatase, and hcp Co above bcc.", "Nd is calculated as trivalent, with its 4f electrons held in the core, so their moment and levels are left out. Its PAW file is pslibrary's, regenerated with an added f projector that was set by agreement with VASP.", "The gap in r²SCAN is usually too narrow, but the 4f levels that are left out, above all Pr's and Tb's, can really lie inside a wide gap, and make the real one narrower still."], "caution": "Some of these results are doubtful; see the notes after them.", "values": {"bulk_modulus_GPa": 49.5, "shear_modulus_GPa": 18.1, "young_modulus_GPa": 48.4, "poisson_ratio": 0.34, "elastically_stable": true, "elastic_constants_GPa": {"C11": 77.8, "C12": 29.4, "C13": 42.4, "C22": 111, "C23": 46.0, "C33": 116, "C44": 18.0, "C55": 14.0, "C66": 22.3, "C14": -0.4, "C15": 15.1, "C16": -11.9, "C24": 2.9, "C25": 4.2, "C26": -2.2, "C34": 6.3, "C35": 0.3, "C36": -2.4, "C45": -0.1, "C46": 1.6, "C56": 6.2}, "density_g_per_cm3": 4.67, "hydrostatic_bulk_modulus_GPa": 39.0, "bulk_modulus_bounds_GPa": [39.0, 60.1], "shear_modulus_bounds_GPa": [12.8, 23.3], "universal_anisotropy_index": 4.6, "bulk_over_shear_modulus": 2.74, "young_moduli_along_x_y_z_GPa": [29.9, 90.2, 71.5], "linear_compressibilities_along_x_y_z_per_TPa": [20.7, 5.45, -0.45], "longitudinal_sound_speed_km_per_s": 3.97, "transverse_sound_speed_km_per_s": 1.97, "mean_sound_speed_km_per_s": 2.21, "debye_temperature_K": 264, "minimum_lattice_thermal_conductivity_W_per_m_K": 0.71}, "structure": {"cell": {"a": 7.333, "b": 7.541, "c": 11.859, "alpha": 88.64, "beta": 83.11, "gamma": 84.77}, "sites": [["Nd", "2i", 0.1784, 0.0934, 0.223], ["Nd", "2i", 0.2616, 0.5944, 0.778], ["Mo", "2i", 0.0644, 0.7538, 0.4758], ["Mo", "2i", 0.2224, 0.5774, 0.1277], ["Mo", "2i", 0.2705, 0.0793, 0.8719], ["Mo", "2i", 0.4094, 0.3295, 0.4645], ["O", "2i", 0.0722, 0.4085, 0.1803], ["O", "2i", 0.0848, 0.7398, 0.6229], ["O", "2i", 0.1244, 0.9531, 0.4067], ["O", "2i", 0.1487, 0.9103, 0.8148], ["O", "2i", 0.1556, 0.7863, 0.1893], ["O", "2i", 0.1715, 0.2796, 0.5483], ["O", "2i", 0.2012, 0.1032, 0.0173], ["O", "2i", 0.2004, 0.5745, 0.4127], ["O", "2i", 0.2163, 0.6042, 0.9814], ["O", "2i", 0.232, 0.2881, 0.8051], ["O", "2i", 0.3787, 0.2409, 0.3323], ["O", "2i", 0.417, 0.5129, 0.5963], ["O", "2i", 0.4465, 0.5009, 0.1533], ["O", "2i", 0.453, 0.8295, 0.4776], ["O", "2i", 0.4949, -0.0052, 0.1508]], "relaxed_in": "r²SCAN", "starting_structure": "a measured one from the Crystallography Open Database"}, "ground_state": {"method": "r²SCAN", "program": "our DFT code", "energy_above_hull_meV_per_atom": 11, "magnetic_order_without_4f_moments": "none"}, "notes_on_the_results": {"notes": ["The crystal is so anisotropic that its polycrystal's moduli are only a rough guide.", "The remaining notes are on the crystal's structure and ground state.", "The crystal lies 11 meV per atom above another structure of this formula, a measured one (COD 1535931) in space group P-1 too but with its atoms arranged differently."]}, "run_times": {"this_property": ["Our DFT code, r²SCAN relaxation in a fixed cell for the elastic constants, 13 runs (42 atoms, 32 k-points): from 12 s (1 step) to 2.9 min (8 steps) on 16 vCPUs, summing to 19 min."]}}